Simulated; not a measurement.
{"formula": "K3Na2CuF9", "space_group": "P2_1/m", "property": "Bader charges", "method": {"name": "r²SCAN, with Bader's analysis of the density", "program": "our DFT code", "known_error": "In our tests on over 100 crystals, our DFT code's and VASP's mean charges of an element differed by 0.01 e in the median, and by about 0.3 e at most, in perchlorates, where our DFT code's match a calculation with all the electrons."}, "notes": ["Sites are numbered by element in the order of the structure's list, and are given only where an element's atoms differ by 0.05 e or more.", "A Bader charge is not an oxidation state: in a salt it's usually smaller, and in an alloy it also counts how the atoms share the space.", "Our own script averages the atoms' charges, and gives any maximum of the density on a bond between two like atoms of a non-metal or metalloid to those atoms.", "Electrons between the atoms, as in an electride, count as an atom's unless the density has a maximum there.", "The remaining notes are on the crystal's structure and ground state.", "Without a U, r²SCAN can turn an insulating oxide or halide with moments into a metal.", "r²SCAN can give a metal moments that are too large, or that the real one lacks, and can choose the wrong order."], "caution": "The crystal's structure or ground state is in some doubt; see the notes after the results.", "structure": {"cell": {"a": 7.467, "b": 5.783, "c": 19.933, "beta": 90.97}, "sites": [["K", "2e", 0.0004, 0.25, 0.3725], ["K", "2e", 0.0001, 0.25, 0.8726], ["K", "2e", 0.3407, 0.25, 0.0413], ["K", "2e", 0.3431, 0.25, 0.5415], ["K", "2e", 0.6706, 0.25, 0.713], ["K", "2e", 0.6724, 0.25, 0.2123], ["Na", "2e", 0.181, 0.25, 0.704], ["Na", "2e", 0.1823, 0.25, 0.2042], ["Na", "2e", 0.8029, 0.25, 0.5402], ["Na", "2e", 0.8036, 0.25, 0.04], ["Cu", "2e", 0.4937, 0.25, 0.8733], ["Cu", "2e", 0.4945, 0.25, 0.3731], ["F", "2a", 0, 0, 0], ["F", "2c", 0, 0, 0.5], ["F", "2e", 0.0356, 0.25, 0.1049], ["F", "2e", 0.038, 0.25, 0.6033], ["F", "2e", 0.366, 0.25, 0.7915], ["F", "2e", 0.3676, 0.25, 0.2913], ["F", "2e", 0.6214, 0.25, 0.9557], ["F", "2e", 0.6217, 0.25, 0.4557], ["F", "4f", 0.001, 0.5006, 0.2501], ["F", "4f", 0.3391, 0.0204, 0.9064], ["F", "4f", 0.3395, 0.0201, 0.4062], ["F", "4f", 0.3505, 0.5214, 0.6594], ["F", "4f", 0.3516, 0.5214, 0.1594]], "relaxed_in": "r²SCAN", "starting_structure": "a calculated one from the Alexandria database"}, "values": {"mean_charges_e": {"K": 0.9, "Na": 0.9, "Cu": 1.76, "F": -0.7}, "charges_of_unlike_sites_e": {"F1": -0.53, "F2": -0.51, "F3": -0.6, "F4": -0.6, "F5": -0.73, "F6": -0.73, "F7": -0.75, "F8": -0.75, "F9": -0.72, "F10": -0.74, "F11": -0.74, "F12": -0.73, "F13": -0.73}, "mean_basin_volumes_Å3": {"K": 19.2, "Na": 7.3, "Cu": 6.8, "F": 15.1}}, "ground_state": {"method": "r²SCAN", "program": "our DFT code", "energy_above_hull_meV_per_atom": 44, "magnetic_order": "ferrimagnetic"}, "notes_on_the_results": {"notes": ["The remaining notes are on the crystal's structure and ground state.", "The crystal's relaxation began in space group P-3m1 with 15 atoms in the primitive cell, and didn't keep that symmetry.", "Against the structure on which the magnetic orders were first compared, the lowest one's relaxation strains the crystal by up to 1.3% and shifts atoms by up to 0.52 Å.", "The ground state's Fermi level lies about 0.1 eV below a gap of about 2.0 eV, with 4 holes between them for every 60 atoms."]}, "run_times": {"this_property": ["Our DFT code, r²SCAN single point with Bader charges (60 atoms, 120 k-points, spin-polarised): 11 min on 16 vCPUs (Intel Xeon)."]}}